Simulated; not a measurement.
{"formula": "CsPuBr6", "space_group": "R-3m", "property": "refractive index and optical absorption", "method": {"name": "r²SCAN+rVV10 by independent particles, moved to HSE06's gap, without excitons, local fields, phonons or spin–orbit coupling", "program": "dft", "known_error": "We have no test on magnets, and in our tests on 54 other crystals with direct gaps over 1.2 eV, it missed the refractive index measured below the gap by 3% on average."}, "notes": ["Spin–orbit coupling, which is left out, splits a partly filled f shell, and may change the gap and this spectrum markedly.", "The onsets share the error of HSE06's gap. We have no test on such magnets, and in our tests on four magnetic dioxides of actinides HSE06 missed the measured gap by 0.3 eV on average.", "The remaining notes are on the crystal's structure and ground state.", "A partly filled 5f shell has several states in r²SCAN, and a calculation can end in one that is up to 0.1 eV per atom above the lowest, with another gap and another ranking of the magnetic orders.", "r²SCAN puts the filled 5f levels of plutonium too high and the empty ones too low, so the real gap may be much wider than r²SCAN's, as it was by 1.5 to 2 eV in our tests of three dioxides.", "The ground state's two gaps alone don't show whether spin–orbit coupling has inverted the bands.", "r²SCAN+rVV10 can choose the wrong magnetic order, or give one to a crystal that really has none."], "caution": "Some of these results are doubtful; see the notes after them.", "values": {"refractive_index_at_long_wavelengths": 2.21, "electronic_permittivity": 4.86, "refractive_index_at_589_nm": 2.42, "refractive_index_at_589_nm_by_polarisation": {"across c": 2.27, "along c": 2.71}, "birefringence_at_long_wavelengths": 0.079, "birefringence_at_589_nm": 0.673, "abbe_number": null, "onset_of_direct_absorption_at_1_per_μm_eV": 1.25, "onset_above_band_gap_eV": 0.13, "onset_of_direct_absorption_at_10_per_μm_eV": 1.82, "direct_absorption_at_589_nm_per_μm": 11, "efficiency_of_an_ideal_solar_cell_0.5_μm_thick_by_direct_absorption_percent": 28.1}, "structure": {"cell": {"a": 10.311, "c": 9.514}, "sites": [["Cs", "3a", 0, 0, 0], ["Pu", "3b", 0, 0, 0.5], ["Br", "18h", 0.1212, 0.8788, 0.6658]], "relaxed_in": "r²SCAN+rVV10", "starting_structure": "a calculated one from the Alexandria database"}, "ground_state": {"method": "r²SCAN+rVV10", "program": "dft", "energy_above_hull_meV_per_atom": 82, "magnetic_order": "antiferromagnetic"}, "notes_on_the_results": {"notes": ["Every transition is moved up by 0.85 eV, which makes the least direct gap 1.24 eV, as in HSE06. The band gap in HSE06 is 1.12 eV, and without phonons nothing is absorbed between the two.", "The transition across r²SCAN+rVV10's least direct gap is weak: its Kane energy 2|p|²/m is 0.05 eV, as a mean over polarisations (0.00 across c and 0.16 along c). No transition at that point up to 3.0 eV higher has a mean Kane energy of 1 eV.", "Some polarisation reaches 1 per μm at 1.24 eV, and at 1.59 eV all of them do, a spread of 0.35 eV. By axis, it is first reached at 1.43 eV across c and 1.24 eV along c.", "Up to 8 eV, the mean ε₂, smoothed by 0.1 eV, has 5 peaks, of which the lowest in energy and the most prominent are 3.2 at 2.2 eV, 2.7 at 3.0 eV, 3.4 at 6.2 eV and 2.8 at 7.6 eV.", "Light of 589 nm lies above the direct gap, so the index there is the real part of a complex one, which we haven't tested and which can change fast with the wavelength. The mean index doesn't rise from 656 nm to 486, where it is 2.37 and 1.90, so it has no Abbe number.", "Sunlight (AM1.5G) offers 43.9 mA/cm² above the band gap of 1.12 eV, of which a film 500 nm thick on a mirror, with no reflection at its front, absorbs 37.3 by direct transitions. With only the radiative loss of a perfect absorber with that gap, a film's efficiency would be 28.1%. That is as uncertain as the absorption near the edge.", "The shift exceeds the gap that it corrects, so the strength of the absorption near the edge is uncertain. Where that absorption is strong, the index is uncertain too, even at long wavelengths. In a magnet one shift for all transitions is crude, and those within an ion's own shell, which colour many such crystals, are missing. With Pu, spin–orbit coupling could lower the edge by anything from almost nothing to about 1.2 eV, and no value from this spectrum is corrected for that. If p, d or f levels of Pu form a band edge, spin–orbit coupling mixes them, which can brighten a weak or forbidden transition, though not one that parity forbids, and can shrink the spread between polarisations. r²SCAN+rVV10 misplaces the f levels of Pu, so the transitions from or to them are unreliable.", "The order of its spins splits polarisations that the given structure makes alike, so the spread of the onsets is unsure, and the birefringence may owe something to that order.", "The remaining notes are on the crystal's structure and ground state.", "The ground state's moments on plutonium are the spins alone, without the orbital moments that spin–orbit coupling brings. The real moments on plutonium, and their order, may be quite different, or they may vanish."]}, "run_times": {"this_property": ["HSE06 single point with band energies, 2 runs (16 atoms, 12 k-points, bands at 6 k-points, spin-polarised): 20 to 24 min each on 16 vCPUs (Intel Xeon).", "PBEsol+U single point, 2 runs (16 atoms, 6 k-points, spin-polarised): 24 to 33 s each on 4 vCPUs (Intel Xeon).", "PBEsol+U search for the lowest filling of the orbitals (16 atoms, 6 k-points, spin-polarised, light settings): 2.7 min on 4 vCPUs (Intel Xeon).", "r²SCAN+rVV10 single point with independent-particle optics, 2 runs (16 atoms, 80 k-points, spin-polarised): 71 s (1 k-point for the optics, 46 empty bands) and 6.8 min (123 empty bands, k·p interpolation between the k-points) on 16 vCPUs.", "Together these used 14 vCPU-hours."]}}